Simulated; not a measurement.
{"fragment": "HCO", "formula": "CHO", "covered_by": "CO*, 10 in the cell, or 9.1 a nm²", "face": "Ir(211)", "about": "Part of a network of reactions for the thermal atomic layer deposition of Ir on itself. The slab was cut from the crystal at rev-vdW-DF2's lattice (a = 3.859 Å), and is 8.5 Å thick, with its lowest 50% of atoms held. It has (111) terraces three atoms wide, between (100) steps. In rev-vdW-DF2's tests of this slab with Cl, CO and an adatom, a finer k-mesh than the energies' moved an energy of adsorption by up to 0.008 eV (0.4%), a wider cell (where the site was the same) by 0.009 eV (0.5%), and more held layers by 0.02 eV (1.2%), where the percentages are of those energies' mean size.", "method": "Plane-wave PAW DFT in our DFT code. rev-vdW-DF2 made the structures and vibrations, from starts that learned potentials proposed, and r²SCAN+rVV10, optB88-vdW and RPBE are single points on those structures. optB88-vdW is close kin to rev-vdW-DF2, so their agreement shows little. RPBE has no dispersion, so it binds large fragments too weakly, to the slab and to each other. A star marks what is adsorbed. Energies are electronic, with no zero-point energy unless they say so. PET-MAD ran with D3 dispersion. The slab is Ir72, with its lowest 36 atoms held, in a cell of 1.09 nm² by 25 Å, with a dipole correction. Its k-mesh is 2×2 shifted for structures and 3×3 shifted for energies, which are extrapolated from a Gaussian smearing of 0.2 eV. Each energy had a search for lower electronic states. rev-vdW-DF2's also tested for a magnet, and the other methods have spin only where it found one. In a bond or a structure the slab's atoms are marked (s) and the layer's (l), and z is from the slab's highest atom under the layer alone. Atoms count as bonded within 1.22 times the sum of their covalent radii plus 0.1 Å, and hollows of different stacking aren't told apart. Wavenumbers are with the slab held still, so by the reduced mass the stretch of a bond to one of its atoms is too low, by up to about half where that atom is much the lighter. The layer is held still too, so the stretch of a heavy atom's bond to one of its light atoms can be several times too low. The layer's copies are spectators, and whatever the equation names is added to them. Every structure has that same count, which stay whole on the slab but are arranged anew, and its energy is taken against the layer alone, as its own search arranged it, which needn't be the lowest way. What is added can squeeze the spectators into the rest of a small cell, which can cost more than on a wide face at this coverage. Only a metal atom that is added, bare or in a complex, may bond to spectators, and not if one of its ligands is their like. Any other bond to one counts as another species, and so as another step. Whether such a layer would form, or last at a process's temperature, isn't tested here.", "the_layer_alone_in_rev-vdW-DF2": {"copies_by_their_bonds": {"C to 1 Ir": 10}}, "known_errors": ["Against 9 binding energies of H, O and small molecules on Ru, Rh and Ir, derived from measurements, the mean absolute error was 0.33 eV (29% of the mean size) in rev-vdW-DF2, 0.49 (43%) in r²SCAN+rVV10, 0.33 (29%) in optB88-vdW and 0.29 (25%) in RPBE. In rev-vdW-DF2, all of them were too strong. RPBE's error is mostly that of NH₃ and two alkanes, which it binds too weakly or not at all. In rev-vdW-DF2, 7 differences between them of over 0.2 eV (0.61 on average) were 25% off, and 100% had the right sign. So rev-vdW-DF2 missed our pass mark (0.2 eV and 25%, with differences under 50% off and 85% right in sign). Trends between faces are barely tested. No measured case had a halogen, a precursor or a large ligand, or was on Mo or a compound.", "That check is of clean faces. Among spectators only two values were checked, water's binding among O on Ru and CO's barrier to burning among O on Rh (with 0.44 of a layer, against the measured 0.5), and the mean absolute error was 0.18 eV (20% of the mean size) in rev-vdW-DF2, 0.33 (37%) in r²SCAN+rVV10, 0.18 (21%) in optB88-vdW and 0.27 (30%) in RPBE. These are too few for a pass.", "A lower arrangement may exist. A fragment that is no step's reactant has seldom had such a start.", "Of 161 random states and tops on covered faces, a search twice as long from another seed found one lower by over 0.1 eV for 29 (18%), by 1.12 eV at most, and only a higher one for 25. It found one for 1 of the 2 that had none.", "In 14 random cases with no spin in the narrower cells, VASP's r²SCAN+rVV10 gave the saddles' heights over their two ends within 0.008 eV of this program's on average (1.0% of their mean size), and 0.04 eV at worst."], "search": "The learned potential PET-MAD relaxed 68 starts, and then 32 changes to the lowest. Some were set aside, as it bonded to a spectator (12 starts); it broke up (2 starts). Another learned potential relaxed the lowest again. DFT relaxed 5 of the proposed structures.", "reaction": "CH4(g) + H2O(g) → HCO* + 2.5 H2(g)", "its_energy_eV": {"covered": {"rev-vdW-DF2": 1.52, "r²SCAN+rVV10": 1.58, "optB88-vdW": 1.46, "RPBE": 2.54, "range": "1.08 eV, 61% of their mean size (0.12 eV without RPBE)", "signs": "agree"}, "clean": {"rev-vdW-DF2": 0.65, "r²SCAN+rVV10": 0.71, "optB88-vdW": 0.6, "RPBE": 1.18}}, "rise_from_the_clean_face_eV": {"rev-vdW-DF2": 0.87, "r²SCAN+rVV10": 0.87, "optB88-vdW": 0.85, "RPBE": 1.36, "range": "0.51 eV, 52% of their mean size (0.02 eV without RPBE)", "signs": "agree"}, "in_rev-vdW-DF2": {"bonded": "C to 1 Ir; O to 1 Ir", "bonded_on_the_clean_face": "C to 1 Ir; O to 1 Ir", "bonds_to_the_slab_Å": {"C1–Ir(s)": [1.97], "O3–Ir(s)": [2.18]}, "own_bonds_Å": {"C1–H2": 1.11, "C1–O3": 1.26}, "bader_charge_e": -0.22, "bader_charges_e": {"C1": 0.69, "H2": 0.11, "O3": -1.02}, "work_function_eV": {"the_layer_alone": 6.43, "with_it": 6.34}, "wavenumbers_cm-1": "140 229 259 384 614 821 1225 1395 2891", "to_the_nearest_spectators_Å": ["H2–O(l) 2.52", "H2–O(l) 3.04", "O3–C(l) 3.13"], "structure_Å": "C1 0.00 0.00 1.05; H2 -0.65 0.14 1.94; O3 0.95 -0.82 1.19; Ir(s) -0.22 0.95 -0.66; Ir(s) 1.86 -0.69 -0.79; O(l) -2.50 1.83 2.22; O(l) -3.37 -0.85 2.86; C(l) 3.45 -2.71 1.14"}, "run_times": ["a search for a fragment's layers with the learned potential PET-MAD (116 atoms): 2,679 s on 16 vCPUs (AMD EPYC).", "anneals by molecular dynamics, and relaxations with a learned potential, and not DFT (92 atoms): 145 s on one shared H100.", "relaxations with a learned potential, and not DFT, 2 runs (92 to 95 atoms): 2 s each on one shared H100.", "rev-vdW-DF2 relaxation of a slab in our DFT code, 10 runs (92 to 95 atoms): 121 to 679 s each on 16 vCPUs (AMD EPYC, Intel Xeon).", "rev-vdW-DF2 single point on a slab in our DFT code, with a search for lower electronic states, 3 runs (92 to 95 atoms): 45 to 515 s each on 16 vCPUs (AMD EPYC, Intel Xeon).", "a search for a fragment's poses with the learned potential PET-MAD (75 atoms): 205 s on 16 vCPUs (Intel Xeon).", "a search for a fragment's poses among spectators with the learned potential PET-MAD (95 atoms): 450 s on 16 vCPUs (Intel Xeon).", "r²SCAN+rVV10 single point on a slab in our DFT code, with a search for lower electronic states, 2 runs (92 to 95 atoms): 175 to 243 s each on 16 vCPUs (AMD EPYC).", "optB88-vdW single point on a slab in our DFT code, with a search for lower electronic states, 2 runs (92 to 95 atoms): 72 to 74 s each on 16 vCPUs (AMD EPYC).", "RPBE single point on a slab in our DFT code, with a search for lower electronic states, 2 runs (92 to 95 atoms): 52 to 74 s each on 16 vCPUs (AMD EPYC).", "rev-vdW-DF2 force constants of an adsorbate by finite differences in our DFT code (95 atoms): 495 s on 16 vCPUs (AMD EPYC)."]}